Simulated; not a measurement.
{"formula": "Y4GeN3", "space_group": "P6_3/mmc", "property": "orbital make-up of the electronic states", "method": {"name": "r²SCAN, with Löwdin's projections of the states", "program": "our DFT code", "known_error": "In our tests on 61 crystals, our DFT code and VASP agreed within 0.05 eV on a centre and 1 point on a share nine times in ten, but another choice of orbitals often changes a share by 10 to 60% of itself, and typically moves a centre by 0.1 eV, or by 0.3 for an early metal's d and 0.7 for a metal's p."}, "notes": ["Our DFT code projects the states on free atoms' orbitals, made orthogonal by Löwdin's method, and our own script averages over energy, so counts and shares are approximate.", "A shell's centre is the mean energy of the middle 80% of its filled states, over all its element's atoms, and its marks are the means around their 10% and 90% points. Its count includes its share of the bonds, so a formally empty shell has one too.", "What a shell has below the lowest energy that is counted, as in the 2s bands of N, O and F, is left out, so its count can be short.", "Energies are from the Fermi level, and states are counted down to −12 eV, or −17 for Ge 4s. A shell may have gaps between its marks, so its centre is a mean and needn't be a level. Weight in a distant band can pull a mark far out, and the centre too.", "Densities of states are of both spins, and are converged to about 5%, except beside narrow peaks and in dips. Those at the Fermi level are averaged over about 0.1 eV, so beside a steep edge they take in its tail.", "The rest of the states lies in shells that aren't named, such as most elements' outer s, or in no orbital, as between the atoms. Most metals' empty p shells aren't projected on, so their neighbours' counts and shares take in part of that weight.", "The d shell of Y is wide enough to take in part of the neighbours' states, so its weight in the filled states and at the Fermi level can be too high."], "structure": {"cell": {"a": 3.49, "c": 25.625}, "sites": [["Y", "4e", 0, 0, 0.1611], ["Y", "4f", "1/3", "2/3", 0.0535], ["Ge", "2c", "1/3", "2/3", 0.25], ["N", "2a", 0, 0, 0], ["N", "4f", "1/3", "2/3", 0.6123]], "relaxed_in": "r²SCAN", "starting_structure": "a calculated one from the Open Quantum Materials Database"}, "values": {"filled_shells": {"Y 4d": {"electrons_per_atom": 1.6, "centre_eV": -3.16, "lower_mark_eV": -5.2, "upper_mark_eV": -0.8}, "Ge 4s": {"electrons_per_atom": 1.5, "centre_eV": -8.14, "lower_mark_eV": -9.4, "upper_mark_eV": -5.6}, "Ge 4p": {"electrons_per_atom": 2.8, "centre_eV": -2.01, "lower_mark_eV": -4.2, "upper_mark_eV": -0.9}, "N 2p": {"electrons_per_atom": 4.2, "centre_eV": -3.49, "lower_mark_eV": -4.6, "upper_mark_eV": -2.7}}, "states_at_the_fermi_level_per_eV_per_atom": 0.14, "mean_states_per_eV_per_atom_in_ranges_from_the_fermi_level": {"−1.5 to 0 eV": 0.14, "−0.3 to 0 eV": 0.14, "0 to 0.3 eV": 0.16, "0 to 1.5 eV": 0.32}, "shares_at_the_fermi_level_percent": {"Y 4d": 73, "Ge 4p": 20, "N 2p": 4, "Ge 4s": 1, "the rest": 2}, "states_at_the_fermi_level_per_eV_per_atom_of_its_element": {"Y 4d": 0.2, "Ge 4s": 0.011, "Ge 4p": 0.22, "N 2p": 0.013}}, "ground_state": {"method": "r²SCAN", "program": "our DFT code", "energy_above_hull_meV_per_atom": 75, "magnetic_order": "none"}, "notes_on_the_results": {"notes": ["Within 1.5 eV of the Fermi level the density of states, per eV and atom and averaged over about 0.1 eV, is highest (0.57) at +1.45 eV. Within 1.5 eV of the Fermi level it is lowest (0.080) at −1.20 eV."]}, "run_times": {"this_property": ["Our DFT code, r²SCAN single point with density of states (16 atoms, 432 k-points, 1,452-point k-mesh for the density of states): 24 s on 16 vCPUs (AMD EPYC)."]}}